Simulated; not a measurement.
{"formula": "LaNiIr", "space_group": "P-6m2", "property": "relaxed structure and formation energy", "method": {"name": "r²SCAN", "program": "our DFT code", "known_error": "On alloys and other crystals with few anions or none in our tests, it missed measured formation enthalpies by 0.05 eV per atom and volumes by 1.5% on average. Its competing phases and elements may have used any of our builds. Put on one zero, their energies agreed within 0.13 meV per atom in nine of ten, but about one magnetic run in fifty ended in another state."}, "notes": ["A learned potential took the relaxation's first steps, and DFT finished it. No distortion of lower symmetry was looked for, except any that an order of spins or orbitals brings, so the crystal may be unstable against one.", "The hull is built from a list of measured and predicted phases of these elements, in the same method. Most of those were relaxed by a learned potential and then loosely by DFT, which in a few left the potential's cell as it was.", "In our tests the cohesive energies of 22 transition metals missed by 0.4 eV per atom on average, and a compound carries its elements' errors in proportion.", "The formation energy is relative to double hcp La, ferromagnetic fcc Ni and fcc Ir."], "values": {"formation_energy_eV_per_atom": -0.54, "energy_above_hull_meV_per_atom": 33, "cohesive_energy_eV_per_atom": 5.78, "band_gap_eV": 0.0, "states_at_fermi_level_per_eV_per_atom": null, "unenhanced_sommerfeld_coefficient_mJ_per_K2_per_mol_of_atoms": null, "density_g_per_cm3": 10.56, "volume_Å3_per_atom": 20.43, "magnetic_order": "none", "formation_energy_with_spin_orbit_eV_per_atom": -0.528, "band_gap_with_spin_orbit_eV": 0.0, "states_at_fermi_level_with_spin_orbit_per_eV_per_atom": null, "dimensions_of_bonding": 3, "is_polar": false, "nearest_neighbours_Å": {"Ni–Ir": 2.39, "La–Ir": 3.16}, "neighbours": {"La": "6 Ir at 3.16 Å and 6 Ni at 3.16 Å", "Ni": "3 Ir at 2.39 Å and 6 La at 3.16 Å", "Ir": "3 Ni at 2.39 Å and 6 La at 3.16 Å"}, "lowest_mixture_of_other_formulas": [{"formula": "LaIr", "space_group": "P6_3/mmc", "share_of_atoms": 0.333, "formation_energy_eV_per_atom": -0.8, "structure_is_from": "Alexandria"}, {"formula": "LaNi5", "space_group": "P6/mmm", "share_of_atoms": 0.333, "formation_energy_eV_per_atom": -0.235, "structure_is_from": "the Materials Project"}, {"formula": "La2NiIr3", "space_group": "R-3m", "share_of_atoms": 0.333, "formation_energy_eV_per_atom": -0.683, "structure_is_by_analogy": true}], "energy_above_that_mixture_meV_per_atom": 33}, "structure": {"cell": {"a": 4.147, "c": 4.116}, "sites": [["La", "1a", 0, 0, 0], ["Ni", "1d", "1/3", "2/3", 0.5], ["Ir", "1f", "2/3", "1/3", 0.5]], "relaxed_in": "r²SCAN", "before_relaxation": {"source": "a calculated one from the Alexandria database", "space_group": "P-6m2", "cell": {"a": 4.188, "c": 4.089}, "sites": [["La", "1a", 0, 0, 0], ["Ni", "1d", "1/3", "2/3", 0.5], ["Ir", "1f", "2/3", "1/3", 0.5]]}}, "notes_on_the_results": {"notes": ["The values with spin–orbit coupling rest on a further run, with no atom moved. All the others leave it out. In our tests on six compounds, our DFT code and VASP differed by 0.01 eV per atom on average in the coupling's effect on the formation energy. The states vary steeply with energy near the Fermi level, so their average can be far from the density at that level itself.", "Another structure of this formula, one from Alexandria in space group Imma, lies 27 meV per atom below the crystal. That structure has a formation energy of −0.567 eV per atom and 17.6 Å³ per atom, and is listed with 6 atoms in its primitive cell. On its own mesh of k-points, that structure's gap is zero in r²SCAN.", "No lower state came from starting with parallel or opposed spins.", "No value is given for the states at the Fermi level or the Sommerfeld coefficient, since the states vary too steeply with energy there for an average to describe them."]}, "run_times": {"relaxation_and_ground_state": ["The learned potential PET-OMat, first guess at the structure, which DFT may not use (3 atoms): 7 s on 4 vCPUs (Intel Xeon).", "Our DFT code, r²SCAN single point, 11 runs: from 6 s (3 atoms, 810 k-points, light settings) to 39 s (6 atoms, 500 k-points, spin-polarised, light settings) on 4 vCPUs, summing to 3.1 min.", "Our DFT code, r²SCAN relaxation (3 atoms, 9×9×9 k-mesh, 5 steps): 39 s on 4 vCPUs (Intel Xeon).", "Our DFT code, r²SCAN relaxation (3 atoms, 16×16×16 k-mesh, 5 steps): 11 s on 16 vCPUs (AMD EPYC).", "Our DFT code, r²SCAN single point with band energies (3 atoms, 10×10×10 k-mesh, bands at 278 k-points): 13 s on 4 vCPUs (Intel Xeon).", "Our DFT code, r²SCAN single point with density of states (3 atoms, 14×14×14 k-mesh): 42 s on 4 vCPUs (Intel Xeon).", "Our DFT code, r²SCAN+SOC single point with density of states (3 atoms, 14×14×14 k-mesh): 14 s on 16 vCPUs (AMD EPYC).", "Together these used 26 vCPU-minutes."]}}